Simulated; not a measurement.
{"formula": "KBi(IO3)3(OH)", "space_group": "P-1", "property": "Bader charges", "method": {"name": "r²SCAN, with Bader's analysis of the density", "program": "our DFT code", "known_error": "In our tests on over 100 crystals, our DFT code's and VASP's mean charges of an element differed by 0.01 e in the median, and by about 0.3 e at most, in perchlorates, where our DFT code's match a calculation with all the electrons."}, "notes": ["Sites are numbered by element in the order of the structure's list, and are given only where an element's atoms differ by 0.05 e or more.", "A Bader charge is not an oxidation state: in a salt it's usually smaller, and in an alloy it also counts how the atoms share the space.", "Our own script averages the atoms' charges, and gives any maximum of the density on a bond between two like atoms of a non-metal or metalloid to those atoms.", "The values leave out spin–orbit coupling.", "The remaining notes are on the crystal's structure and ground state.", "With spin–orbit coupling a gap in r²SCAN is usually too narrow, so it needn't be nearer the real one than the gap without."], "caution": "The crystal's structure or ground state is in some doubt; see the notes after the results.", "structure": {"cell": {"a": 7.359, "b": 8.173, "c": 8.895, "alpha": 100.13, "beta": 93.33, "gamma": 107.84}, "sites": [["K", "2i", 0.1706, 0.1241, 0.3762], ["Bi", "2i", 0.3697, 0.0595, 0.7673], ["H", "2i", 0.1948, 0.2773, 0.6842], ["I", "2i", 0.0465, 0.7415, 0.0066], ["I", "2i", 0.2305, 0.6548, 0.4204], ["I", "2i", 0.4882, 0.607, 0.8348], ["O", "2i", 0.1271, 0.5756, 0.8924], ["O", "2i", 0.1195, 0.9155, 0.8952], ["O", "2i", 0.1429, 0.1596, 0.7018], ["O", "2i", 0.1982, 0.8453, 0.5472], ["O", "2i", 0.2357, 0.5122, 0.5526], ["O", "2i", 0.2357, 0.8231, 0.1665], ["O", "2i", 0.2791, 0.4038, 0.2192], ["O", "2i", 0.4378, 0.3219, 0.9568], ["O", "2i", 0.4876, 0.7547, 0.4093], ["O", "2i", 0.4852, 0.1787, 0.2029]], "relaxed_in": "r²SCAN", "starting_structure": "a measured one from the Crystallography Open Database"}, "values": {"mean_charges_e": {"K": 0.88, "Bi": 2.11, "H": 0.56, "I": 2.68, "O": -1.16}, "charges_of_unlike_sites_e": {"O1": -1.13, "O2": -1.17, "O3": -1.21, "O4": -1.18, "O5": -1.13, "O6": -1.15, "O7": -1.15, "O8": -1.18, "O9": -1.16, "O10": -1.16}, "mean_basin_volumes_Å3": {"K": 18.7, "Bi": 18.2, "H": 2.6, "I": 16.7, "O": 16.0}}, "ground_state": {"method": "r²SCAN", "program": "our DFT code", "energy_above_hull_meV_per_atom": 11, "magnetic_order": "none"}, "notes_on_the_results": {"notes": ["The remaining notes are on the crystal's structure and ground state.", "The ground state's band edges weren't searched for again with spin–orbit coupling, so its gap with that may be too wide.", "Without spin–orbit coupling, a wide gap in r²SCAN of an oxide of Bi is typically within about 10% of the measured edge of absorption."]}, "run_times": {"this_property": ["Our DFT code, r²SCAN single point with Bader charges (32 atoms, 96 k-points): 30 s on 16 vCPUs (AMD EPYC)."]}}